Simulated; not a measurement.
{"formula": "AgCuZnSnSe4", "space_group": "I-4", "property": "band gap", "method": {"name": "HSE06, without phonons or spin–orbit coupling, but for the values that name the coupling", "program": "dft", "known_error": "In our tests on 80 compounds of Cu or Ag, HSE06 missed the measured gap by 0.35 eV on average, and was usually too narrow."}, "notes": ["The change that spin–orbit coupling makes to the gap is from HSE06 made self-consistent with it.", "The remaining notes are on the crystal's structure and ground state.", "The ground state's two gaps alone don't show whether spin–orbit coupling has inverted the bands."], "structure": {"cell": {"a": 5.806, "c": 11.521}, "sites": [["Ag", "2a", 0, 0, 0], ["Cu", "2c", 0, 0.5, 0.25], ["Zn", "2b", 0, 0, 0.5], ["Sn", "2d", 0, 0.5, 0.75], ["Se", "8g", 0.2257, 0.2497, 0.3726]], "relaxed_in": "r²SCAN+rVV10", "starting_structure": "a calculated one from the Open Quantum Materials Database"}, "values": {"band_gap_eV": 0.79, "gap_type": "direct", "valence_top_at": "Γ", "conduction_bottom_at": "Γ", "least_direct_gap_eV": 0.79, "band_gap_with_spin_orbit_eV": 0.71, "least_direct_gap_with_spin_orbit_eV": 0.71}, "measured": ["Measured on ZnCuAgSnSe4 (alloy, I-4): band gap 1.12 eV (film)."], "ground_state": {"method": "r²SCAN+rVV10", "program": "dft", "energy_above_hull_meV_per_atom": 21, "band_gap_eV": 0.11, "band_gap_with_spin_orbit_eV": 0.07, "magnetic_order": "none"}, "run_times": {"this_property": ["HSE06 single point with band energies, 2 runs (8 atoms, 75 k-points): 33 s (bands at 1 k-point) and 51 s (bands at 3 k-points) on 16 vCPUs (AMD EPYC).", "HSE06 single point (8 atoms, 75 k-points): 88 s on 16 vCPUs (Intel Xeon).", "HSE06+SOC single point (8 atoms, 75 k-points): 2.9 min on 16 vCPUs (AMD EPYC).", "HSE06+SOC single point with band energies (8 atoms, 75 k-points, bands at 3 k-points): 8.0 min on 32 vCPUs (AMD EPYC).", "Together these used 5.8 vCPU-hours."]}}